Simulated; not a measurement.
{"formula": "TlSmS2", "space_group": "R-3m", "property": "lattice thermal conductivity", "of": {"temperature_K": 300}, "method": {"name": "the phonons' Boltzmann equation with three-phonon, four-phonon and isotope scattering, and wave-like tunnelling between branches, on forces from r²SCAN+rVV10", "program": "Our DFT code, phono3py 4.13 and FourPhonon 1.3, with our own scripts for the force constants", "known_error": "In our test of r²SCAN near 300 K on 44 crystals that are bonded in three dimensions, it lay typically 13% above single crystals' measured values and 50% above polycrystals', and one in ten was off by a factor of 2."}, "notes": ["The crystal is taken as perfectly ordered, and any mixing of its elements on one kind of site, as in a solid solution, would usually lower the conductivity, and greatly if their masses differ widely.", "The conductivity is a mean over directions, for the perfect lattice as it is at 0 K, whether or not that survives to this temperature.", "The force constants were fitted to the forces in 108 randomly displaced supercells, with Born charges found by perturbation theory in our DFT code with r²SCAN.", "The strongest bonds set the cubic forces' share, which says little of a loosely held atom.", "The carriers' medians are weighted by the heat that each mode carries, and that of the free path needn't be the product of the other two. These medians follow whichever modes still carry the heat, so more scattering can raise them.", "Branches are counted from the lowest at each wavevector.", "The phonons' mesh has 3,969 wavevectors, and a listed mode's share of the heat is that of all its equivalent wavevectors together. The modes nearest Γ also stand for the longer waves that the mesh misses, so their shares, and those of the lowest frequencies, depend on the mesh. The four-phonon rates are sampled at random, so the lifetime and share of a mode that is scattered mostly that way can be far off.", "Tunnelling between branches is in the conductivity, and is left out of the shares of the heat and of the medians.", "The grains' walls are taken to scatter every phonon. The values by axis within one grain have the bulk crystal's tunnelling.", "The 4f levels of Sm, which scatter phonons and hold heat in a real crystal, are left out.", "Wavevectors q are in the reciprocal axes of the conventional cell.", "The vibrations are calculated without spin–orbit coupling, which can shift them with such heavy atoms.", "Our tests of these vibrations against measurement had no crystal with a partly filled 4f shell in the core.", "The remaining notes are on the crystal's structure and ground state.", "Sm is calculated as trivalent, with its 4f electrons held in the core, so their moment and levels are left out. Its PAW file is pslibrary's, regenerated with an added f projector that was set by agreement with VASP.", "Sm's empty 4f level may really lie below the conduction band, and narrow the gap.", "The gap in r²SCAN+rVV10 is typically 20 to 30% too narrow, by our tests.", "The ground state's values with spin–orbit coupling are our DFT code's without it, plus the changes that VASP finds in r²SCAN, since our DFT code can't add it with our PAW files that hold 4f electrons in the core."], "values": {"conductivity_W_per_m_K": 2.0, "conductivity_by_axis_W_per_m_K": {"a": 2.3, "b": 2.3, "c": 1.4}, "isotopically_pure_conductivity_W_per_m_K": 2.0, "conductivity_in_100_nm_grains_W_per_m_K": 1.6, "conductivity_by_axis_within_one_100_nm_grain_W_per_m_K": {"a": 1.9, "b": 1.9, "c": 0.87}, "frequency_below_which_heat_is_carried_in_100_nm_grains_cm-1": {"50%": 83, "90%": 187}, "percent_of_heat_by_the_lowest_three_branches_in_100_nm_grains": 31, "lattice_thermal_diffusivity_mm2_per_s": 1.4, "isochoric_heat_capacity_MJ_per_m3_K": 1.47, "heat_carriers": {"median_free_path_nm": 11, "median_speed_km_per_s": 1.9, "median_lifetime_ps": 5.7, "percent_of_heat_capacity_that_carries_half_the_heat": 3.3}, "frequency_below_which_heat_is_carried_cm-1": {"50%": 63, "90%": 130}, "percent_of_heat_by_frequency_cm-1": {"0 to 25": 30, "25 to 50": 12, "50 to 75": 14, "75 to 100": 18, "100 to 125": 15, "125 to 150": 3, "150 to 175": 0, "175 to 200": 3, "200 to 225": 3, "over 225": 2}, "percent_of_heat_by_branch": {"1": 15, "2": 11, "3": 15, "4": 8, "5": 21, "6": 20, "7 to 12": 8}, "modes_that_carry_the_most_heat": [{"branch": 3, "at": "q = (0, 0, 1/3)", "equivalent_wavevectors": 2, "frequency_cm-1": 18, "speed_km_per_s": 3.5, "lifetime_ps": 150, "percent_of_heat": 4.0}, {"branch": 3, "at": "q = (1/21, 0, 0)", "equivalent_wavevectors": 6, "frequency_cm-1": 17, "speed_km_per_s": 3.6, "lifetime_ps": 47, "percent_of_heat": 3.0}, {"branch": 1, "at": "q = (0, 1/21, 1/3)", "equivalent_wavevectors": 6, "frequency_cm-1": 13, "speed_km_per_s": 1.9, "lifetime_ps": 130, "percent_of_heat": 2.4}, {"branch": 2, "at": "q = (1/21, 0, 1/3)", "equivalent_wavevectors": 6, "frequency_cm-1": 13, "speed_km_per_s": 2.0, "lifetime_ps": 88, "percent_of_heat": 1.8}, {"branch": 3, "at": "q = (0, 1/21, 1/3)", "equivalent_wavevectors": 6, "frequency_cm-1": 23, "speed_km_per_s": 3.2, "lifetime_ps": 32, "percent_of_heat": 1.6}, {"branch": 2, "at": "q = (1/21, 0, 0)", "equivalent_wavevectors": 6, "frequency_cm-1": 10, "speed_km_per_s": 2.3, "lifetime_ps": 58, "percent_of_heat": 1.5}, {"branch": 1, "at": "q = (1/21, 1/21, 1/3)", "equivalent_wavevectors": 12, "frequency_cm-1": 17, "speed_km_per_s": 1.9, "lifetime_ps": 52, "percent_of_heat": 1.4}, {"branch": 2, "at": "q = (1/21, 1/21, 1/3)", "equivalent_wavevectors": 12, "frequency_cm-1": 19, "speed_km_per_s": 2.0, "lifetime_ps": 43, "percent_of_heat": 1.4}], "heat_capacity_weighted_anharmonic_linewidth_percent_of_frequency": 3.8, "cubic_forces_at_classical_thermal_displacements_percent_of_harmonic": 21, "four_phonon_percent_of_heat_carrying_phonons_scattering": 20, "tunnelling_percent_of_conductivity": 4}, "structure": {"cell": {"a": 4.081, "c": 22.326}, "sites": [["Tl", "3a", 0, 0, 0], ["Sm", "3b", 0, 0, 0.5], ["S", "6c", 0, 0, 0.2349]], "relaxed_in": "r²SCAN+rVV10", "starting_structure": "a calculated one from the Materials Project"}, "ground_state": {"method": "r²SCAN+rVV10", "program": "our DFT code", "energy_above_hull_meV_per_atom": 0, "magnetic_order_without_4f_moments": "none"}, "notes_on_the_results": {"notes": ["The conductivity would be 30% higher without four-phonon scattering, and unchanged in the relaxation-time approximation.", "Our own correction for the longest sound waves, which phono3py's mesh samples poorly, gives 7% of the conductivity.", "Tunnelling isn't calculated again for the mean values without four-phonon scattering, with one isotope of each element and in grains, but is held at 0.09 W/(m K).", "By the fitted force constants, the lowest optical mode at Γ is 45 cm⁻¹, moving the atoms mostly perpendicular to c, with 51% of its kinetic energy on Tl, 39% on Sm and 10% on S; and the lowest mode of the waves that double the cell, at q = (0, 0, 3/2), is 32 cm⁻¹, moving the atoms mostly perpendicular to c, with 100% of its kinetic energy on Tl. Under 40 cm⁻¹ the fit can be off by tens of cm⁻¹, and can hide a weak instability.", "A separate calculation of its harmonic spectrum, by frozen waves, found no imaginary mode at its own wavevectors."]}, "run_times": {"this_property": ["Drawing of randomly displaced supercells: 1 s on 4 vCPUs (AMD EPYC).", "Our DFT code, r²SCAN+rVV10 single point, 56 runs: from 6 s (20 atoms, 18 k-points) to 18 s (32 atoms, 24 k-points) on 16 vCPUs (AMD EPYC), summing to 10 min.", "Our DFT code, r²SCAN+rVV10 single point, 56 runs: from 8 s (16 atoms, 2×2×2 k-mesh) to 24 s (24 atoms, 12 k-points) on 4 vCPUs (AMD EPYC), summing to 16 min.", "Our DFT code, r²SCAN DFPT permittivity and Born charges with their ground state (4 atoms, 196 k-points, 256-point k-mesh for the field's response in a reduced basis, 1,920-point k-mesh for the sum of the electric susceptibility): 3.8 min on 4 vCPUs (Intel Xeon 6975P-C).", "phono3py and FourPhonon, phonon Boltzmann transport with three-phonon scattering and randomly sampled four-phonon processes, after a fit of force constants to given forces (4 atoms, 3,969 three-phonon q-points): 3.0 min on 16 vCPUs (AMD EPYC).", "Together these used 4.7 vCPU-hours."]}}